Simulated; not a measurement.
{"film": "amorphous In–Ga oxide (In:Ga = 3:1)", "defect": "one H in an oxygen vacancy", "method": "Plane-wave PAW DFT in VASP 6.6.1, with the potentials In_d, Ga_d_GW, Zn, O and H, at 450 eV, in a periodic amorphous cell of about 72 metal atoms, made self-consistent at the one k-point (¼, ¼, ¼). Each run begins with a rough one in PBEsol, which in a charged cell gives a BRMIX warning, as it starts from neutral atoms. Every run is a single point at a structure that r²SCAN relaxed in our DFT code, in a cell that a learned potential had quenched. A defect's structure is a minimum from a search about one site. It needn't be the lowest there, nor its charge the stable one. The cell has one defect for about 100 O, and a uniform background cancels any charge. Its O are matched to the perfect film's by the least movement, which also names any vacant site, and a distance from the defect is from the nearest of that site and its H. r²SCAN and LAK are meta-GGAs, and HSE06 is a screened hybrid. A quadrupole coupling, as NMR sees it, is C_Q = eQV_zz/h, where V_zz is the largest principal value in size of the electric field gradient at the nucleus, with the atoms at rest and no spin. η is that tensor's asymmetry, from 0 to 1, and near 1 the sign of C_Q means little. Q is 2.85783 for ²H, −25.58 for ¹⁷O, 772 for ¹¹⁵In, 107 for ⁷¹Ga and 122 for ⁶⁷Zn, in mb (Pyykkö, Mol. Phys. 116, 1328, 2018), the last good to 8%. The cores are frozen, so their polarisation is left out. The atoms described are any H, any hydroxyl's O, the nearest metal to any H on metal and, where electrons are trapped, the nearby metal or pair of metals whose spheres gain most s electrons in r²SCAN. Beside an H, those must also match the metals that hold the electrons in our DFT code. If that leaves no O or no metal, the most changed one is added, which is that within 4 Å whose 1s level the defect moves most, up or down. In, Ga and Zn count as bonded to O within 2.65, 2.35 and 2.5 Å, and to H within 2.45, 2.2 and 2.25, and H to O within 1.3.", "film's_making": "The film is modelled by 8 cubic, periodic and stoichiometric cells of 180 atoms, with no surface and no hydrogen of their own. A learned potential cooled each from a melt, at 10 K/ps from 1,900 to 700 K, at no pressure. r²SCAN relaxed the cells to zero pressure, though a cube keeps a shear stress of about 1 GPa, and aged them: it put a vacancy (neutral, and +2) or a proton at each O, or a hydride beside each metal atom, relaxed, undid that and relaxed again, and kept any form that was over 0.04 eV lower with no O–O or metal–metal bond. A wider search can still find lower ones. A sputtered or ALD film isn't made so, and its structure may differ.", "known_errors": "Against PySCF's r²SCAN with all electrons in 11 small molecules, the gradients at In, Ga and Zn were on average 10 to 12% too small with the usual potentials, and 2 to 4% with semicore ones, which free the next s and p shells. With either they were about 4% too small at O, and 3% too large at H. In four cells of amorphous InGaZnO₄, semicore potentials raised In's by 10%, Ga's by 9% and Zn's by 4%. No value here is corrected for that. In five defects' cells with the usual potentials, a cutoff of 600 eV or four k-points moved an element's in r²SCAN by under 1% on average. No larger cell was tried, and no second code has repeated a film.", "lab_check": "Against seven measured couplings of Zn, Ga and O in crystalline oxides and hydroxides, r²SCAN's median miss was 20%, which misses our bar of 15%, LAK's 20% and HSE06's 18%. r²SCAN's were 20 to 26% too small at three Ga, 43% at the one Zn, and up to 17% too large at three O. With semicore potentials, which we tried afterwards, its median miss was 18%. We found none at In or H, or in a film.", "series": "Quadrupole couplings: single H atoms in oxygen vacancies in amorphous In–Ga oxide (In:Ga = 3:1)", "cell": {"name": "cell 4, site 122", "atoms_with_no_defect": "In54 Ga18 O108", "side_Å": 13.26, "film's_density_g/cm³": 6.51}, "charge": "+1", "hydrogen_is": "H on metal", "metals_about_the_vacant_site_in_the_perfect_film": "In3Ga", "atoms_within_4_Å_of_the_defect_or_described_below,_by_their_numbers_in_this_cell,_xyz_in_Å": "the vacant site: -0.04 -0.30 -0.19; H 179: 0.00 0.00 0.00; Ga 65: 0.31 1.06 -1.20; In 37: 1.01 -0.36 1.72; O 109: -0.82 -2.52 -0.33; In 11: -2.40 -1.13 -0.49; O 146: -0.36 0.49 -2.79; O 157: -2.60 0.98 -0.09; O 126: 1.68 1.74 1.45; O 143: 2.13 1.06 -1.56; O 152: -0.08 2.80 -0.80; O 153: 2.73 -1.02 0.71; O 72: -0.70 0.32 2.99; Ga 69: -2.34 0.84 1.88; O 119: -2.47 -1.21 1.71; O 74: 2.08 -1.90 -2.19; O 162: 0.45 -2.26 2.46; In 45: 0.91 -3.37 -1.24; Ga 59: 3.35 0.22 -0.47; In 30: 0.96 -1.00 -3.63; O 147: -1.68 2.65 1.87; O 178: -2.72 -1.30 -2.55; In 22: -2.09 3.19 -0.10; In 36: 1.52 3.58 0.45; Ga 71: -1.26 -4.03 0.57", "nuclei": [{"nucleus": "²H of atom 179", "is": "an H on metal", "neighbours_(and_how_many_O_each_metal_has)": "Ga at 1.63 Å (3 O), In at 2.03 Å (5 O); nearest O at 2.67 and 2.78 Å", "C_Q_MHz": {"r²SCAN": 0.068, "LAK": 0.07, "HSE06": 0.07}, "η": {"r²SCAN": 0.33, "LAK": 0.34, "HSE06": 0.32}}, {"nucleus": "¹⁷O of atom 153", "is": "the most changed O within 4 Å", "neighbours_(and_how_many_O_each_metal_has)": "Ga at 1.83 Å (4 O), In at 2.10 Å (5 O), In at 2.13 Å (5 O)", "from_the_defect_Å": 3.0, "in_the_perfect_film": "Ga at 1.86 Å (4 O), In at 2.20 Å (5 O), In at 2.20 Å (6 O), In at 2.25 Å (5 O)", "moved_from_there_Å": 0.15, "in_the_perfect_film_in_r²SCAN": {"C_Q_MHz": 2.88, "η": 0.28}, "C_Q_MHz": {"r²SCAN": 4.6, "LAK": 4.34, "HSE06": 4.75}, "η": {"r²SCAN": 0.31, "LAK": 0.33, "HSE06": 0.3}}, {"nucleus": "⁷¹Ga of atom 65", "is": "the nearest metal to an H on metal", "neighbours": "O at 1.82, 1.83 and 1.85 Å; H at 1.63 Å; nearest metal Ga at 3.23 Å", "from_the_defect_Å": 1.63, "in_the_perfect_film": "O at 1.82, 1.83, 1.85 and 1.85 Å; nearest metal Ga at 3.25 Å", "moved_from_there_Å": 0.21, "in_the_perfect_film_in_r²SCAN": {"C_Q_MHz": 8.6, "η": 0.89}, "C_Q_MHz": {"r²SCAN": -7.8, "LAK": -7.7, "HSE06": -8.2}, "η": {"r²SCAN": 0.51, "LAK": 0.54, "HSE06": 0.48}}], "other_atoms_within_4_Å": {"columns": "the atom (and its neighbours), its distance from the defect in Å, C_Q in MHz in the perfect film in r²SCAN, the same here in r²SCAN, LAK and HSE06, and η here in r²SCAN", "rows": ["In 37 (5 O and 1 H, was 6 O) 2.03 72 146 147 159 0.63", "O 109 (In2Ga) 2.35 4.80 5.70 5.32 5.95 0.28", "In 11 (5 O, was 6 O) 2.52 114 131 131 137 0.69", "O 146 (In2Ga, was In3Ga) 2.74 -3.43 4.35 4.08 4.57 0.72", "O 157 (In3Ga) 2.78 3.34 3.62 3.41 3.78 0.16", "O 126 (In3) 2.83 5.66 5.88 5.43 6.17 0.35", "O 143 (InGa2) 2.84 5.81 5.42 5.14 5.58 0.34", "O 152 (In2Ga2, was In2Ga) 2.92 3.39 2.71 2.56 2.87 0.59", "O 72 (In2Ga2) 3.09 -2.70 -2.84 -2.78 -2.86 0.97", "Ga 69 (5 O) 3.11 16.0 -12.9 -13.0 -13.4 0.91", "O 119 (In3Ga) 3.21 2.96 3.24 3.06 3.40 0.55", "O 74 (In3) 3.32 5.57 5.63 5.32 5.87 0.39", "O 162 (In3) 3.33 3.80 4.12 3.81 4.36 0.85", "In 45 (6 O, was 5 O) 3.38 273 -243 -242 -257 0.81", "Ga 59 (4 O) 3.39 19.8 20.8 20.8 21.5 0.37", "In 30 (4 O, was 5 O) 3.65 353 -296 -292 -317 0.89", "O 147 (In2Ga) 3.65 4.55 4.59 4.27 4.79 0.47", "O 178 (In4) 3.71 -2.03 -2.51 -2.33 -2.64 0.45", "In 22 (6 O) 3.81 -136 -161 -160 -172 0.33", "In 36 (5 O) 3.92 133 151 150 158 0.95", "Ga 71 (4 O) 3.99 27.9 26.1 26.1 27.1 0.59"]}, "run_times": ["r²SCAN ground state, with core levels and field gradients, in VASP, 2 runs (180 atoms): 536 to 552 s each on 16 vCPUs (AMD EPYC, Intel Xeon).", "LAK ground state, with core levels and field gradients, in VASP (180 atoms): 570 s on 16 vCPUs (AMD EPYC).", "HSE06 ground state, with core levels and field gradients, in VASP (180 atoms): 2,394 s on 16 vCPUs (Intel Xeon)."]}